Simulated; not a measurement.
{"material": "amorphous SiO₂/largely crystalline HfO₂ with an oxide layer of 75% Dy and 25% Zr", "family": "dipole layers between amorphous silica and largely crystalline hafnia", "design": {"dopant": "Dy", "codopant": "Zr", "share": 25}, "added_cations_1e14_per_cm2": {"Dy": 5.44, "Zr": 1.81}, "method": "Learned potentials made this structure. NEP89 quenched the two films, and PET-MAD relaxed them, and then, with every mass set to 25 u, melted the middle of the stack at 5000 K, held it at 3200 K for 4.5 ps, cooled it to 1400 K in 9 ps and then to 100 K, and relaxed it. r²SCAN in our DFT code at 500 eV (PAW, Γ point, dipole correction) then relaxed it for up to 12 steps, towards 0.12 eV/Å. Atoms tagged 0 stayed where the potentials put them, and those tagged 2 moved as one body. The undoped stacks' and crystalline oxides' values were calculated beforehand in our DFT code, with the same PAW files. A threshold shift is the vacuum step of a blank, which is the same stack with a layer of HfO₂, less this stack's. The learned potential is poor for open 4f shells, so it melted Y in place of Dy, and only the DFT relaxation tells the two apart. There Dy is trivalent, with its 4f electrons held in the core, so their levels are left out of the gap.", "check_against_measurements": "This method missed its check: for six elements, differences between mean shifts were 0.32 V off, where 0.25 was allowed and predicting no change gives 0.44. That supports a large change's direction, and not its size. The other quantities are unchecked. Measured with Dy alone, in other stacks: about −0.25 V from a 1 nm cap, of which an unknown share reached the interface (Van Elshocht et al., Journal of Vacuum Science and Technology B 27, 209, 2009). No measured shift was compared for Zr.", "limits": "There is no silicon channel, gate metal or fixed charge, and the layer was put at the interface by hand. The potentials have no explicit long-range electrostatics. PET-MAD's energies favour large dipoles more than r²SCAN's do, so it probably exaggerates differences between layers. The slab's free faces can set its gap. The melt's height is fixed by an assumed volume for each oxide, which the added thickness mostly repeats.", "note": "This is one small glass. Its step scatters from glass to glass by 0.6 to 1.2 V, depending on the layer, so only the mean of many is a prediction. A state's shares are as our DFT code divides it among the atoms, and another division would give other shares.", "caution": "Some of these results are doubtful; see the notes after them.", "zero_of_the_shifts": "The blank only adds HfO₂ to HfO₂, which should shift nothing, yet its vacuum step lies 0.26 ± 0.05 V from that of the stack with no layer, for an unknown cause. So the zero of these shifts is unsure by about that much, and those from the blank were mostly more negative than the measured ones.", "threshold_shift_of_all_cells_V": {"mean": -0.361, "standard_error": 0.074, "cells": 127, "mean_from_the_stack_with_no_layer": -0.1}, "r2SCAN": {"vacuum_step_hafnia_less_silica_eV": -0.659, "slab_gap_eV": 4.311, "highest_filled_state_shares": {"O": 0.94, "Si": 0.0, "Hf": 0.06, "Dy": 0.0, "Zr": 0.0}, "lowest_empty_state_shares": {"O": 0.39, "Si": 0.0, "Hf": 0.6, "Dy": 0.0, "Zr": 0.0}, "threshold_shift_V": -0.486, "largest_force_left_eV_per_angstrom": 0.102, "dopants": {"Dy": {"effective_coordination_number": 5.26, "oxygen_bond_angstrom": 2.261, "share_of_its_oxygens_on_Si": 0.4, "share_of_its_oxygens_on_Hf": 0.64}, "Zr": {"effective_coordination_number": 4.1, "oxygen_bond_angstrom": 1.996, "share_of_its_oxygens_on_Si": 0.5, "share_of_its_oxygens_on_Hf": 0.25}}, "Si_O_Si_bridges": 41, "oxygens_on_one_Si": 14, "O_O_bonds": 0}, "structure_from_the_learned_potentials": {"cell_angstrom": [10.5, 10.5, 29.0], "elements": "O O O O O O O O O Si O O Si Si O Si Si Si O O O O O O O Si O O O O O Si O O O O O O O O O O Si Si Si O Si O O O Si O O O Si Si O O Si Si Si O Si O Si Si O O Si O Si Si O Hf O O Hf Hf Hf O O Hf Hf O O O O Hf O O O O Hf Hf Hf Hf Hf O O O O Hf Hf O O O Hf O Hf O O O Hf Hf O O Hf O O Hf O Hf O O O Hf Hf O O O O O O Hf O O O O O O O O O O Dy Dy O O Zr Dy Dy Zr Dy O O O O O O O Dy O O O O", "tags": "011011101101010001010010001001110010000111001101111111010001000001001111211122121221111211221111112221122222122211212222221212211111221222121111111111111111111111111", "positions_angstrom": [[2.528, 2.356, 7.687], [2.688, 8.459, 10.667], [8.703, 10.265, 10.505], [9.384, 2.866, 5.414], [1.719, 1.741, 12.523], [0.684, 4.028, 11.628], [8.641, 1.078, 14.714], [5.701, 1.542, 8.072], [5.28, 2.333, 10.869], [1.526, 7.707, 9.851], [9.777, 0.232, 5.684], [1.306, 6.277, 10.605], [1.121, 2.605, 8.461], [7.671, 0.294, 13.682], [4.651, 5.591, 5.144], [5.046, 5.304, 8.298], [5.757, 1.38, 6.459], [9.072, 9.028, 9.559], [10.267, 6.33, 7.499], [8.339, 9.347, 13.315], [6.161, 8.542, 7.802], [0.676, 4.146, 8.304], [3.324, 8.042, 15.778], [8.3, 8.687, 6.132], [2.06, 7.514, 8.285], [2.782, 2.344, 6.068], [3.64, 10.348, 12.192], [6.246, 7.569, 5.359], [6.214, 5.723, 7.267], [5.36, 6.627, 15.075], [0.013, 8.364, 10.041], [0.034, 5.376, 11.053], [2.756, 3.814, 5.38], [6.211, 10.37, 5.985], [7.591, 2.133, 9.815], [10.495, 1.789, 7.619], [9.468, 9.701, 8.138], [2.093, 6.323, 5.975], [4.251, 1.66, 5.846], [5.299, 8.986, 10.362], [1.324, 2.098, 9.956], [7.76, 8.012, 9.662], [6.706, 8.83, 6.305], [8.045, 3.649, 6.0], [4.05, 8.946, 11.458], [3.021, 0.977, 14.65], [3.29, 5.213, 5.963], [10.35, 8.246, 15.763], [9.724, 1.94, 11.464], [5.202, 6.598, 9.339], [2.45, 0.411, 13.208], [5.651, 3.998, 9.032], [7.437, 1.186, 12.308], [9.677, 6.114, 12.244], [1.117, 7.121, 7.014], [8.351, 1.263, 10.964], [1.428, 1.684, 5.419], [7.371, 4.934, 5.172], [9.78, 4.975, 8.266], [0.759, 2.417, 11.439], [6.162, 5.963, 5.661], [6.855, 2.518, 6.024], [9.676, 9.382, 6.567], [8.59, 4.231, 7.44], [10.389, 1.69, 5.988], [6.11, 8.0, 9.32], [3.717, 4.89, 7.493], [0.492, 8.458, 6.322], [4.444, 7.02, 16.371], [9.453, 5.216, 9.833], [5.994, 2.449, 9.429], [8.463, 5.466, 13.211], [3.427, 9.043, 23.856], [1.551, 6.993, 16.308], [7.061, 5.417, 20.228], [3.441, 2.859, 16.677], [1.678, 2.642, 23.426], [1.679, 7.891, 23.423], [3.296, 4.264, 18.208], [6.93, 6.602, 23.792], [10.394, 5.715, 16.438], [3.427, 5.227, 22.325], [5.178, 7.89, 23.424], [1.421, 0.454, 17.992], [6.245, 2.778, 14.261], [6.663, 2.556, 19.686], [3.686, 2.615, 19.439], [10.432, 10.477, 22.325], [1.371, 8.155, 17.997], [3.424, 5.7, 16.47], [10.426, 3.792, 23.849], [5.177, 9.357, 22.036], [10.389, 4.472, 18.094], [5.127, 1.194, 19.636], [5.105, 6.727, 19.674], [10.46, 9.508, 18.593], [7.053, 4.14, 18.557], [10.456, 8.173, 20.134], [10.429, 6.603, 23.792], [3.429, 1.352, 23.798], [1.679, 4.106, 22.034], [8.813, 7.092, 16.346], [1.905, 1.477, 19.694], [8.68, 9.361, 22.032], [1.68, 1.38, 21.844], [8.681, 6.632, 21.838], [8.678, 2.64, 23.419], [10.429, 9.044, 23.85], [8.488, 1.428, 19.721], [6.925, 3.791, 23.845], [5.175, 1.378, 21.838], [6.929, 1.351, 23.789], [8.651, 6.885, 19.77], [1.762, 6.999, 19.746], [5.178, 6.629, 21.84], [10.468, 0.498, 20.156], [5.176, 2.641, 23.419], [8.678, 4.109, 22.031], [8.684, 1.381, 21.836], [10.428, 5.226, 22.324], [1.681, 6.628, 21.84], [6.928, 10.475, 22.323], [1.692, 5.636, 18.162], [3.428, 3.794, 23.851], [8.766, 0.205, 18.182], [6.927, 5.226, 22.323], [3.428, 10.476, 22.329], [10.325, 5.508, 20.002], [6.839, 7.881, 19.725], [7.293, 8.378, 16.081], [3.509, 7.884, 19.849], [3.394, 0.205, 20.203], [1.681, 9.355, 22.032], [8.68, 7.893, 23.42], [6.894, 0.109, 20.169], [3.428, 6.601, 23.796], [10.428, 1.352, 23.795], [5.176, 4.108, 22.029], [10.181, 3.008, 16.424], [6.929, 9.042, 23.849], [1.397, 3.118, 18.508], [3.339, 5.372, 20.143], [6.223, 10.452, 14.372], [8.948, 8.136, 18.117], [6.486, 8.22, 14.069], [1.581, 1.84, 16.324], [1.476, 6.746, 14.228], [5.207, 7.533, 17.694], [5.766, 3.532, 12.495], [10.422, 8.235, 13.576], [5.064, 1.601, 15.697], [8.431, 2.896, 15.402], [6.864, 9.304, 18.018], [4.164, 4.46, 12.865], [8.322, 6.716, 14.269], [8.394, 5.654, 17.962], [5.213, 4.966, 18.398], [9.006, 3.216, 18.972], [1.306, 9.8, 13.391], [4.541, 7.913, 12.618], [3.534, 6.295, 13.739], [7.013, 3.132, 16.787], [8.97, 4.169, 13.99], [5.426, 0.553, 17.742], [7.115, 5.11, 12.406]]}, "structure_after_r2SCAN": {"cell_angstrom": [10.5, 10.5, 29.0], "elements": "O O O O O O O O O Si O O Si Si O Si Si Si O O O O O O O Si O O O O O Si O O O O O O O O O O Si Si Si O Si O O O Si O O O Si Si O O Si Si Si O Si O Si Si O O Si O Si Si O Hf O O Hf Hf Hf O O Hf Hf O O O O Hf O O O O Hf Hf Hf Hf Hf O O O O Hf Hf O O O Hf O Hf O O O Hf Hf O O Hf O O Hf O Hf O O O Hf Hf O O O O O O Hf O O O O O O O O O O Dy Dy O O Zr Dy Dy Zr Dy O O O O O O O Dy O O O O", "tags": "011011101101010001010010001001110010000111001101111111010001000001001111211122121221111211221111112221122222122211212222221212211111221222121111111111111111111111111", "positions_angstrom": [[2.528, 2.356, 7.687], [2.619, 8.488, 10.565], [8.736, 10.293, 10.462], [9.384, 2.866, 5.414], [1.532, 1.636, 12.521], [0.658, 4.007, 11.625], [8.434, 0.807, 14.545], [5.701, 1.542, 8.072], [5.126, 2.231, 10.768], [1.463, 7.687, 9.832], [9.777, 0.232, 5.684], [1.248, 6.284, 10.658], [1.121, 2.605, 8.461], [7.443, 0.048, 13.51], [4.651, 5.591, 5.144], [5.046, 5.304, 8.298], [5.757, 1.38, 6.459], [9.043, 9.029, 9.548], [10.267, 6.33, 7.499], [8.086, 9.104, 13.11], [6.161, 8.542, 7.802], [0.676, 4.146, 8.304], [2.982, 7.737, 15.543], [8.3, 8.687, 6.132], [2.06, 7.514, 8.285], [2.782, 2.344, 6.068], [3.5, 10.331, 12.098], [6.246, 7.569, 5.359], [6.214, 5.723, 7.267], [5.008, 6.365, 14.828], [-0.053, 8.307, 10.014], [-0.026, 5.341, 11.06], [2.756, 3.814, 5.38], [6.211, 10.37, 5.985], [7.528, 2.155, 9.814], [10.495, 1.789, 7.619], [9.468, 9.701, 8.138], [2.093, 6.323, 5.975], [4.251, 1.66, 5.846], [5.245, 9.009, 10.324], [1.246, 2.076, 9.956], [7.722, 8.033, 9.677], [6.706, 8.83, 6.305], [8.045, 3.649, 6.0], [3.957, 8.95, 11.37], [2.766, 0.678, 14.567], [3.29, 5.213, 5.963], [10.013, 8.004, 15.606], [9.592, 2.006, 11.467], [5.186, 6.607, 9.328], [2.236, 0.238, 13.089], [5.628, 4.003, 9.046], [7.279, 1.027, 12.194], [9.488, 5.996, 12.185], [1.117, 7.121, 7.014], [8.272, 1.254, 10.939], [1.428, 1.684, 5.419], [7.371, 4.934, 5.172], [9.78, 4.975, 8.266], [0.651, 2.394, 11.429], [6.162, 5.963, 5.661], [6.855, 2.518, 6.024], [9.676, 9.382, 6.567], [8.59, 4.231, 7.44], [10.389, 1.69, 5.988], [6.081, 8.011, 9.319], [3.717, 4.89, 7.493], [0.492, 8.458, 6.322], [4.102, 6.712, 16.141], [9.426, 5.19, 9.816], [5.945, 2.443, 9.413], [8.228, 5.27, 13.04], [3.028, 8.637, 23.609], [1.219, 6.671, 16.116], [6.688, 5.029, 19.986], [3.118, 2.554, 16.479], [1.279, 2.236, 23.178], [1.28, 7.486, 23.176], [2.924, 3.929, 18.0], [6.531, 6.196, 23.545], [10.041, 5.428, 16.193], [3.028, 4.822, 22.078], [4.779, 7.485, 23.177], [1.034, 0.113, 17.755], [5.993, 2.586, 14.093], [6.278, 2.188, 19.446], [3.298, 2.245, 19.208], [10.033, 10.072, 22.078], [1.018, 7.812, 17.792], [3.074, 5.419, 16.293], [10.027, 3.387, 23.602], [4.778, 8.952, 21.789], [10.013, 4.121, 17.837], [4.733, 0.834, 19.408], [4.736, 6.35, 19.437], [10.081, 9.155, 18.358], [6.688, 3.769, 18.331], [10.073, 7.808, 19.905], [10.03, 6.198, 23.545], [3.031, 0.947, 23.551], [1.28, 3.701, 21.787], [8.484, 6.8, 16.157], [1.522, 1.111, 19.464], [8.282, 8.956, 21.785], [1.282, 0.974, 21.597], [8.283, 6.227, 21.591], [8.279, 2.234, 23.171], [10.03, 8.639, 23.602], [8.098, 1.062, 19.478], [6.526, 3.385, 23.598], [4.776, 0.973, 21.591], [6.53, 0.946, 23.542], [8.273, 6.509, 19.548], [1.373, 6.625, 19.52], [4.779, 6.224, 21.593], [10.077, 0.118, 19.913], [4.778, 2.235, 23.172], [8.279, 3.704, 21.784], [8.285, 0.976, 21.589], [10.029, 4.821, 22.076], [1.282, 6.223, 21.593], [6.53, 10.069, 22.076], [1.301, 5.277, 17.924], [3.029, 3.388, 23.604], [8.379, -0.149, 17.938], [6.528, 4.821, 22.076], [3.029, 10.07, 22.082], [9.936, 5.129, 19.764], [6.46, 7.498, 19.524], [6.95, 8.084, 15.899], [3.13, 7.486, 19.611], [2.996, -0.168, 19.95], [1.282, 8.95, 21.785], [8.281, 7.488, 23.173], [6.501, -0.269, 19.92], [3.029, 6.196, 23.548], [10.03, 0.946, 23.548], [4.777, 3.702, 21.782], [9.836, 2.732, 16.194], [6.53, 8.637, 23.602], [1.029, 2.756, 18.259], [2.947, 4.985, 19.907], [5.993, 10.222, 14.181], [8.555, 7.79, 17.93], [6.232, 7.976, 13.897], [1.25, 1.536, 16.134], [1.137, 6.526, 14.029], [4.858, 7.203, 17.472], [5.513, 3.44, 12.383], [10.157, 8.08, 13.444], [4.788, 1.341, 15.548], [8.085, 2.629, 15.168], [6.478, 8.954, 17.841], [3.908, 4.39, 12.67], [8.004, 6.48, 14.11], [8.028, 5.286, 17.701], [4.853, 4.604, 18.165], [8.637, 2.847, 18.738], [1.108, 9.598, 13.129], [4.364, 7.851, 12.484], [3.2, 6.236, 13.456], [6.663, 2.734, 16.578], [8.688, 3.938, 13.788], [5.073, 0.223, 17.513], [6.904, 4.967, 12.179]]}, "notes_on_the_results": {"known_limit": "Where our DFT code holds a lanthanide's 4f shell in the core, it uses pslibrary's PAW files with an added f projector. That projector was set by agreement with VASP, so a repeat in VASP isn't wholly independent. "}, "run_times": ["melt and quench of 2 cells with the learned potential PET-MAD, 64 runs (165 atoms): 3,005 to 5,240 s each on 4 vCPUs (AMD EPYC).", "r²SCAN relaxation in our DFT code, 128 runs (165 atoms): 149 to 958 s each on 16 vCPUs (AMD EPYC, Intel Xeon).", "HSE06 single point in our DFT code, 4 runs (165 atoms): 611 to 1,019 s each on 16 vCPUs (AMD EPYC, Intel Xeon)."]}